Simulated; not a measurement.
{"material": "CoAl(110) on Al-ended Ti₂AlN(0001) (211 MAX structure)", "family": "metal films on conducting carbides and nitrides", "design": {"metal": "CoAl(110)", "substrate": "Ti2AlN(0001):Al"}, "interface": "CoAl(110) on Al-ended Ti₂AlN(0001) (211 MAX structure)", "metal_structure": "caesium chloride", "model": "A clean film on a clean face, at 0 K. It is strained to a common cell with at least six of its atoms to a layer, and never to a smaller one or a multiple of that, even where the two lattices match, so it usually meets the face at many different sites. The work of adhesion is the work to part them, or twice the metal's surface energy if that is less. The contact angle follows from it by the Young–Dupré equation.", "method": "r²SCAN+rVV10 with PAW at 450 eV, in the DFT code. The learned potential PET-MAD searched for the face's reconstruction and the film's placing, and DFT relaxed the lowest that it found, with the ceramic's lower half held and the film's outer layers rigid. There is no dipole correction. Each material's crystal and surface energy, and an insulator's band edges, were calculated once beforehand, and aren't among this design's timed runs.", "check_against_measurements": {"summary": "The work of adhesion was compared with published wetting, mostly read at second hand (Samsonov 1980, Xiao 1996, Nicholas 1998, Frage 2002, and others). Nearly all is of liquid drops, whose works were divided by 0.78, the median ratio of the liquids' measured tensions to the calculated surface energies. Only six pairs on these crystals were scored, too few for a verdict. Changes between Ag, Cu, Co and Ni on TiN were 0.89 J/m² off, against 1.68 for predicting none. The one change of substrate was 2.7 J/m² off, against a single doubtful angle for Co on ZrN, so the least change is supported only for a change of metal. On TiN and TiC, Ag, Cu, Co and Sn came out 0.5 to 1.2 J/m² too high. Pairs that reacted in the laboratory or were disputed were left out, though some are allowed here, such as Co on TiC. The angle was not scored, and the height is unchecked. Those six are all on the rock salt structure. Two that were found later, Cu on Mo₂C and Ag on Ti₂SnC, were missed by 0.1 and 0.2 J/m². The second was calculated to wet fully, so its value is just twice silver's surface energy. The other structures are unchecked, as are films of Sb, Bi and compounds.", "properties": {"work of adhesion": {"bar": "missed, with an error in a change of 1.30 J/m² where at most 0.45 was allowed, on 4 independent changes where 8 were needed", "least_change_taken_as_resolved": "1.5 J/m²"}}}, "known_limit": "The work to part is the strained film's, while the metal's surface energy is the unstrained one. The contact angle, the cap on the work of adhesion and any interface energy therefore mix the two, and may be biased where the strain changes the film's area by over 5%, as it does in this cell. The size of that bias wasn't calculated.", "warnings": ["This face's ending names its highest atoms, or an ionic crystal's highest cation, which needn't make up its whole outer plane.", "The film is perfectly ordered, and none of its elements is let gather at a face. Its contact angle is only formal."], "work_of_adhesion_J_per_m2": 3.56, "work_to_part_J_per_m2": 3.56, "work_to_part_before_sides_relax_J_per_m2": 4.06, "work_to_part_by_PET_MAD_J_per_m2": 3.07, "contact_angle_degrees": 71, "metal_surface_energy_J_per_m2": 2.67, "ceramic_surface_energy_mean_of_both_faces_J_per_m2": 2.55, "first_layer_above_highest_ceramic_atom_angstrom": 2.06, "first_layer_to_nearest_ceramic_atom": {"Al–Al": {"least_angstrom": 2.57, "mean_angstrom": 2.66}, "Al–Ti": {"least_angstrom": 4.39, "mean_angstrom": 4.54}, "Al–N": {"least_angstrom": 5.56, "mean_angstrom": 5.72}, "Co–Al": {"least_angstrom": 2.34, "mean_angstrom": 2.41}, "Co–Ti": {"least_angstrom": 4.32, "mean_angstrom": 4.49}, "Co–N": {"least_angstrom": 5.45, "mean_angstrom": 5.61}}, "in_the_top_angstrom_of_a_cell_of_the_bare_face": "1 Al", "area_angstrom2": 84.1, "film_principal_strains": [0.068, 0.0016], "angle_as_laid_between_film_shortest_in_plane_bond_and_face_shortest_repeat_degrees": 17.5, "k_mesh": [5, 2, 1], "crystals": ["Ti₂AlN is indexed in P63/mmc, with a = 2.971 Å, c = 13.601 Å, as DFT relaxed it. It started from the Materials Project's entry mp-4978, which PET-MAD relaxed first.", "CoAl is indexed in Pm-3m, with a = 2.818 Å, as DFT relaxed it. It started from the Materials Project's entry mp-284, which PET-MAD relaxed first."], "structure_relaxed_by_PET_MAD": {"cell_angstrom": [[4.456, 2.573, 0.0], [-10.398, 12.864, 0.0], [0.0, 0.0, 30.405]], "elements": ["Al", "Al", "Al", "Al", "Al", "Al", "Al", "Al", "Al", "Al", "Al", "Ti", "Ti", "Ti", "Ti", "Ti", "Ti", "Ti", "Ti", "Ti", "Ti", "Ti", "N", "N", "N", "N", "N", "N", "N", "N", "N", "N", "N", "Ti", "Ti", "Ti", "Ti", "Ti", "Ti", "Ti", "Ti", "Ti", "Ti", "Ti", "Al", "Al", "Al", "Al", "Al", "Al", "Al", "Al", "Al", "Al", "Al", "Ti", "Ti", "Ti", "Ti", "Ti", "Ti", "Ti", "Ti", "Ti", "Ti", "Ti", "N", "N", "N", "N", "N", "N", "N", "N", "N", "N", "N", "Ti", "Ti", "Ti", "Ti", "Ti", "Ti", "Ti", "Ti", "Ti", "Ti", "Ti", "Al", "Al", "Al", "Al", "Al", "Al", "Al", "Co", "Co", "Co", "Co", "Co", "Co", "Co", "Al", "Al", "Al", "Al", "Al", "Al", "Al", "Co", "Co", "Co", "Co", "Co", "Co", "Co", "Al", "Al", "Al", "Al", "Al", "Al", "Al", "Co", "Co", "Co", "Co", "Co", "Co", "Co", "Al", "Al", "Al", "Al", "Al", "Al", "Al", "Co", "Co", "Co", "Co", "Co", "Co", "Co"], "positions_angstrom": [[-8.024, 10.936, 16.927], [-5.663, 9.461, 16.938], [-3.458, 10.792, 16.881], [-4.553, 5.649, 16.871], [-2.987, 8.236, 16.912], [1.496, 5.941, 16.745], [-1.787, 5.884, 16.818], [2.956, 3.517, 16.782], [0.0, 3.502, 16.787], [-6.183, 14.011, 16.949], [1.521, 0.994, 16.769], [-5.901, 12.006, 14.741], [-4.392, 9.452, 14.572], [-7.366, 9.478, 14.582], [-3.018, 6.824, 14.596], [-1.51, 9.458, 14.687], [-1.499, 4.283, 14.551], [-0.037, 6.818, 14.56], [0.003, 1.725, 14.588], [1.487, 4.279, 14.582], [-8.922, 12.025, 14.61], [2.97, 1.733, 14.559], [-7.403, 12.858, 13.48], [-5.904, 10.317, 13.444], [-4.445, 12.874, 13.468], [-4.468, 7.719, 13.454], [-2.948, 10.313, 13.422], [-3.002, 5.127, 13.41], [-1.512, 7.722, 13.458], [-1.492, 2.568, 13.402], [-0.012, 5.128, 13.397], [0.006, 0.007, 13.419], [1.482, 2.573, 13.399], [-7.407, 11.165, 12.298], [-5.926, 8.579, 12.284], [-4.45, 11.173, 12.294], [-4.487, 6.006, 12.277], [-2.965, 8.576, 12.279], [1.47, 5.996, 12.243], [-1.511, 6.004, 12.254], [2.976, 3.424, 12.246], [-0.005, 3.42, 12.242], [-5.929, 13.705, 12.289], [1.498, 0.843, 12.262], [-5.942, 12.007, 10.035], [-4.456, 9.434, 10.035], [-7.427, 9.434, 10.035], [-2.971, 6.861, 10.035], [-1.485, 9.434, 10.035], [-1.485, 4.288, 10.035], [0.0, 6.861, 10.035], [0.0, 1.715, 10.035], [1.486, 4.288, 10.035], [-8.913, 12.007, 10.035], [2.971, 1.715, 10.035], [-7.429, 11.151, 7.791], [-5.944, 8.578, 7.791], [-4.458, 11.151, 7.791], [-4.458, 6.005, 7.791], [-2.973, 8.578, 7.791], [1.484, 6.005, 7.791], [-1.487, 6.005, 7.791], [2.969, 3.432, 7.791], [-0.002, 3.432, 7.791], [-5.944, 13.724, 7.791], [1.484, 0.859, 7.791], [-7.43, 12.866, 6.629], [-5.944, 10.294, 6.629], [-4.459, 12.866, 6.629], [-4.459, 7.721, 6.629], [-2.973, 10.294, 6.629], [-2.973, 5.148, 6.629], [-1.488, 7.721, 6.629], [-1.488, 2.575, 6.629], [-0.002, 5.148, 6.629], [4.454, 2.575, 6.629], [1.483, 2.575, 6.629], [-5.944, 12.009, 5.5], [-4.458, 9.436, 5.5], [-7.429, 9.436, 5.5], [-2.973, 6.863, 5.5], [-1.487, 9.436, 5.5], [-1.487, 4.29, 5.5], [-0.002, 6.863, 5.5], [-0.002, 1.717, 5.5], [1.484, 4.29, 5.5], [-8.915, 12.009, 5.5], [2.969, 1.717, 5.5], [4.693, 3.316, 19.061], [-2.918, 15.08, 19.025], [1.894, 4.437, 19.034], [0.913, 9.258, 19.068], [3.797, 8.066, 19.079], [-1.777, 10.237, 18.985], [-0.355, 14.017, 19.029], [4.165, 5.671, 19.085], [6.991, 4.595, 18.826], [1.492, 6.909, 18.917], [0.361, 11.718, 18.86], [-1.314, 7.861, 18.905], [-2.528, 12.581, 18.899], [-5.112, 13.803, 19.019], [5.599, 5.144, 20.944], [3.848, 1.488, 20.947], [2.787, 6.274, 20.957], [1.748, 11.058, 20.936], [0.066, 7.375, 20.94], [-1.035, 12.139, 20.933], [-3.77, 13.229, 20.967], [3.332, 3.873, 20.977], [6.102, 2.757, 20.971], [5.054, 7.546, 21.007], [-0.482, 9.764, 20.962], [2.296, 8.673, 20.965], [-3.258, 10.848, 20.933], [-1.568, 14.535, 20.988], [4.718, 3.323, 22.912], [-2.922, 15.084, 22.912], [1.959, 4.425, 22.912], [0.898, 9.204, 22.912], [3.657, 8.101, 22.912], [-1.861, 10.306, 22.912], [-0.163, 13.982, 22.912], [4.187, 5.712, 22.912], [6.946, 4.609, 22.912], [1.428, 6.814, 22.912], [0.367, 11.593, 22.912], [-1.33, 7.917, 22.912], [-2.391, 12.695, 22.912], [-5.15, 13.798, 22.912], [5.566, 5.16, 24.905], [3.869, 1.485, 24.905], [2.808, 6.263, 24.905], [1.747, 11.041, 24.905], [0.049, 7.366, 24.905], [-1.012, 12.144, 24.905], [-3.771, 13.247, 24.905], [3.338, 3.874, 24.905], [6.097, 2.771, 24.905], [5.036, 7.55, 24.905], [-0.482, 9.755, 24.905], [2.277, 8.652, 24.905], [-3.24, 10.858, 24.905], [-1.542, 14.533, 24.905]]}, "structure_relaxed_by_DFT": {"cell_angstrom": [[4.456, 2.573, 0.0], [-10.398, 12.864, 0.0], [0.0, 0.0, 30.405]], "elements": ["Al", "Al", "Al", "Al", "Al", "Al", "Al", "Al", "Al", "Al", "Al", "Ti", "Ti", "Ti", "Ti", "Ti", "Ti", "Ti", "Ti", "Ti", "Ti", "Ti", "N", "N", "N", "N", "N", "N", "N", "N", "N", "N", "N", "Ti", "Ti", "Ti", "Ti", "Ti", "Ti", "Ti", "Ti", "Ti", "Ti", "Ti", "Al", "Al", "Al", "Al", "Al", "Al", "Al", "Al", "Al", "Al", "Al", "Ti", "Ti", "Ti", "Ti", "Ti", "Ti", "Ti", "Ti", "Ti", "Ti", "Ti", "N", "N", "N", "N", "N", "N", "N", "N", "N", "N", "N", "Ti", "Ti", "Ti", "Ti", "Ti", "Ti", "Ti", "Ti", "Ti", "Ti", "Ti", "Al", "Al", "Al", "Al", "Al", "Al", "Al", "Co", "Co", "Co", "Co", "Co", "Co", "Co", "Al", "Al", "Al", "Al", "Al", "Al", "Al", "Co", "Co", "Co", "Co", "Co", "Co", "Co", "Al", "Al", "Al", "Al", "Al", "Al", "Al", "Co", "Co", "Co", "Co", "Co", "Co", "Co", "Al", "Al", "Al", "Al", "Al", "Al", "Al", "Co", "Co", "Co", "Co", "Co", "Co", "Co"], "positions_angstrom": [[-7.997, 10.93, 16.921], [-5.676, 9.394, 16.929], [-3.512, 10.787, 16.848], [-4.54, 5.676, 16.84], [-2.99, 8.248, 16.905], [1.511, 5.965, 16.753], [-1.728, 5.919, 16.801], [2.952, 3.518, 16.778], [0.007, 3.506, 16.791], [-6.155, 14.036, 16.929], [1.554, 0.998, 16.772], [-5.896, 12.008, 14.739], [-4.406, 9.441, 14.577], [-7.374, 9.477, 14.592], [-3.013, 6.832, 14.59], [-1.511, 9.461, 14.671], [-1.499, 4.286, 14.552], [-0.036, 6.816, 14.563], [0.005, 1.717, 14.592], [1.492, 4.282, 14.575], [-8.915, 12.028, 14.613], [2.966, 1.737, 14.555], [-7.4, 12.859, 13.477], [-5.908, 10.321, 13.45], [-4.446, 12.874, 13.471], [-4.467, 7.721, 13.445], [-2.949, 10.312, 13.429], [-2.999, 5.134, 13.417], [-1.514, 7.726, 13.455], [-1.488, 2.571, 13.409], [-0.004, 5.129, 13.402], [0.009, 0.004, 13.426], [1.483, 2.576, 13.404], [-7.406, 11.165, 12.29], [-5.932, 8.584, 12.276], [-4.448, 11.172, 12.284], [-4.481, 6.008, 12.267], [-2.968, 8.582, 12.27], [1.473, 6.001, 12.239], [-1.505, 6.006, 12.244], [2.982, 3.432, 12.242], [-0.002, 3.426, 12.243], [-5.925, 13.708, 12.284], [1.498, 0.849, 12.257], [-5.942, 12.007, 10.035], [-4.456, 9.434, 10.035], [-7.427, 9.434, 10.035], [-2.971, 6.861, 10.035], [-1.485, 9.434, 10.035], [-1.485, 4.288, 10.035], [0.0, 6.861, 10.035], [0.0, 1.715, 10.035], [1.486, 4.288, 10.035], [-8.913, 12.007, 10.035], [2.971, 1.715, 10.035], [-7.429, 11.151, 7.791], [-5.944, 8.578, 7.791], [-4.458, 11.151, 7.791], [-4.458, 6.005, 7.791], [-2.973, 8.578, 7.791], [1.484, 6.005, 7.791], [-1.487, 6.005, 7.791], [2.969, 3.432, 7.791], [-0.002, 3.432, 7.791], [-5.944, 13.724, 7.791], [1.484, 0.859, 7.791], [-7.43, 12.866, 6.629], [-5.944, 10.294, 6.629], [-4.459, 12.866, 6.629], [-4.459, 7.721, 6.629], [-2.973, 10.294, 6.629], [-2.973, 5.148, 6.629], [-1.488, 7.721, 6.629], [-1.488, 2.575, 6.629], [-0.002, 5.148, 6.629], [4.454, 2.575, 6.629], [1.483, 2.575, 6.629], [-5.944, 12.009, 5.5], [-4.458, 9.436, 5.5], [-7.429, 9.436, 5.5], [-2.973, 6.863, 5.5], [-1.487, 9.436, 5.5], [-1.487, 4.29, 5.5], [-0.002, 6.863, 5.5], [-0.002, 1.717, 5.5], [1.484, 4.29, 5.5], [-8.915, 12.009, 5.5], [2.969, 1.717, 5.5], [4.698, 3.313, 19.065], [-2.887, 15.081, 19.026], [1.882, 4.433, 19.036], [0.899, 9.252, 19.067], [3.787, 8.058, 19.103], [-1.809, 10.229, 18.986], [-0.332, 14.018, 19.048], [4.143, 5.668, 19.075], [6.987, 4.595, 18.842], [1.489, 6.892, 18.956], [0.34, 11.703, 18.875], [-1.316, 7.838, 18.899], [-2.514, 12.596, 18.916], [-5.094, 13.815, 19.01], [5.593, 5.143, 20.933], [3.861, 1.485, 20.934], [2.786, 6.268, 20.956], [1.742, 11.052, 20.92], [0.056, 7.375, 20.932], [-1.04, 12.134, 20.922], [-3.77, 13.23, 20.956], [3.324, 3.867, 20.96], [6.114, 2.764, 20.957], [5.055, 7.546, 21.006], [-0.493, 9.762, 20.953], [2.284, 8.667, 20.956], [-3.261, 10.843, 20.931], [-1.569, 14.528, 20.988], [4.714, 3.321, 22.897], [-2.925, 15.082, 22.897], [1.955, 4.423, 22.897], [0.894, 9.202, 22.897], [3.653, 8.099, 22.897], [-1.864, 10.304, 22.897], [-0.167, 13.98, 22.897], [4.184, 5.71, 22.897], [6.942, 4.607, 22.897], [1.425, 6.812, 22.897], [0.364, 11.591, 22.897], [-1.334, 7.915, 22.897], [-2.395, 12.693, 22.897], [-5.154, 13.796, 22.897], [5.563, 5.158, 24.89], [3.865, 1.483, 24.89], [2.804, 6.261, 24.89], [1.743, 11.039, 24.89], [0.046, 7.364, 24.89], [-1.016, 12.142, 24.89], [-3.774, 13.245, 24.89], [3.335, 3.872, 24.89], [6.093, 2.769, 24.89], [5.032, 7.548, 24.89], [-0.485, 9.753, 24.89], [2.274, 8.65, 24.89], [-3.244, 10.856, 24.89], [-1.546, 14.531, 24.89]]}, "run_times": ["search of a film's placings with PET-MAD (144 atoms): 103 s on 16 vCPUs (AMD EPYC).", "r²SCAN+rVV10 relaxation of a slab, 5 runs (56 to 144 atoms): 29 to 655 s each on 16 vCPUs (AMD EPYC, Intel Xeon)."]}